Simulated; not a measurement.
{"film": "amorphous La₂Si₂O₇", "guest": "Rb", "charge": "+1", "method": "Plane-wave PAW DFT in our DFT code, at Γ, in fixed periodic cells with one added atom of the guest. Many starts were proposed by a learned potential, and r²SCAN found every structure here, with a cutoff of 330 eV, coarse grids and a held total spin. Energies are single points at those structures, with a free spin and the program's search for lower electronic states, in r²SCAN, r²SCAN+rVV10 and PBEsol at 570 eV, and in HSE06 and DD-PBE0 at 510 eV. (The cutoffs are smooth, and the program's warnings quote their upper ends, 10% higher.) Another method may prefer another site, spin or path than r²SCAN's. DD-PBE0 is PBE0 with 1/ε∞ of exact exchange, here 0.31. A full shell with a wide gap was tested for a magnetic state only in r²SCAN. There is no spin–orbit coupling, and no thermal or zero-point term. A cell's highest filled and lowest empty Kohn–Sham levels are given where they lie at the guest, shifted for its images, which can put them outside the gap.", "cells": "The film is modelled by 6 periodic cells, with no surface, which were chosen from 8 for a low energy, a wide gap and few dangling bonds. First the learned potential PET-MAD-S 1.6 quenched them from the melt at a median rate of about 70 K/ps, with springs to keep hot anions from pairing. r²SCAN, in an earlier build of our DFT code, then aged each by keeping whichever of over 100 local disturbances lowered it, and r²SCAN+rVV10 relaxed it to zero stress. This record uses 2 of them.", "check_against_measurements": "This film and charge haven't been checked. In the method's main check, which it missed, singly charged ions' barriers in SiO₂ and As₂Se₃ were about a quarter too low. Six looser comparisons were from 56% too low to 31% too high, and four disputed or doubtful measurements were missed by factors of 2 to 9.", "known_errors": "Cells' barriers scatter by a median 21% of their mean. A missed chain leaves a barrier too high, and a missed site too low. Searched twice as hard from another seed, 11 barriers under 2.8 eV moved by a mean of 7% (37% at worst). Higher ones are usually too high: 11 moved by a mean of 12% (39% at worst), mostly downwards. The RPA, at r²SCAN's structures, differed from 113 full shells' barriers by a mean of 4%, and VASP's r²SCAN from 14 barriers by 1%. In cells four times as large, 9 barriers at charge +1 moved by a mean of 1.4%, and 3 other saddles weren't found again. Real films have rarer and deeper traps, and other defects, than a few small cells do.", "film_alone": {"atoms_in_a_cell": {"La": 20, "O": 70, "Si": 20}, "density_g_per_cm3": 4.71, "r²SCAN_permittivity_at_Γ_as_a_median_of_three_cells": {"static": 13.55, "optical": 3.24}, "gap_at_Γ_eV": {"r²SCAN": 4.78, "r²SCAN+rVV10": 4.72, "PBEsol": 4.19, "HSE06": 6.01, "DD-PBE0": 7.32}}, "definitions": "A cell's barrier is the highest top on the lowest chain of hops found that takes the guest from its lowest site to a site at least 10 Å away, and counts from the lowest site. The search, in r²SCAN, pulled the guest from the low sites in many directions, ran elastic bands between some of them, converged the saddles that mattered, and relaxed to both sides of each. The other methods were run only at the first site and r²SCAN's one or two highest tops, so they can miss their own highest. It's that atom's own barrier, with no field and no other defect. The charge is the whole cell's, and the barrier has no correction for its images. The film's strain energy is that of its atoms as they stand, with the guest taken away, over the untouched film. Its lasting change compares the last site with the first, each emptied and relaxed. Two of the film's atoms count as bonded up to 0.33 Å over their covalent radii's sum, unless both are Si, Ge, B or P and they share two or more N, O or C neighbours. A bond is listed as broken or made only if their distance also changes by over 0.5 Å, and a metal's contacts with metals, Si or Ge aren't listed.", "this_charge's_mean_energy_over_the_stablest_at_mid-gap_eV": {"r²SCAN": 0.0, "HSE06": 0.0}, "mean_barrier_eV": {"r²SCAN": 2.11, "r²SCAN+rVV10": 2.14, "PBEsol": 1.91, "HSE06": 2.05, "DD-PBE0": 2.05}, "methods_spread_percent_of_r²SCAN's": 11, "methods_agree_on_the_cells'_order": true, "rates": {"about": "log₁₀ of the rate a second of such a move, from each method's mean barrier, with an assumed prefactor of 10¹³ a second, no field, and the film and the charge unchanged. An error of 0.2 eV is 1.5 powers of ten at 400 °C.", "100 °C": {"r²SCAN": -15.5, "r²SCAN+rVV10": -15.9, "PBEsol": -12.8, "HSE06": -14.7, "DD-PBE0": -14.7, "r²SCAN's_slowest_and_fastest_cells": [-17.4, -13.7]}, "400 °C": {"r²SCAN": -2.8, "r²SCAN+rVV10": -3.0, "PBEsol": -1.3, "HSE06": -2.3, "DD-PBE0": -2.3, "r²SCAN's_slowest_and_fastest_cells": [-3.8, -1.8]}}, "by_cell": {"cell 1": {"search": "5 paths that a learned potential proposed, 152 pulls and 7 bands met 75 sites and 20 converged saddles, in 7,567 force calls, of which the last 3,684 gained little or nothing.", "barrier_eV": {"r²SCAN": 2.25, "r²SCAN+rVV10": 2.27, "PBEsol": 2.03, "HSE06": 2.2, "DD-PBE0": 2.21}, "r²SCAN": {"lowest_site": {"film's_bonds_changed": "none", "neighbours_Å": "O 2.54, O 2.60, O 2.69, O 2.85, O 2.90, O 2.91, O 3.00, O 3.30, O 3.33, La 3.35", "guest's_Bader_charge_e": 0.84, "cell's_moment_μB": 0, "film's_strain_energy_eV": 0.72, "atoms_within_3.6_Å_of_the_guest_xyz": "O -0.33 2.38 0.83; O 1.51 -1.65 1.34; O -2.61 0.40 0.52; O 1.40 -0.62 -2.40; O -0.66 -2.81 0.27; O 1.92 1.21 1.83; O 0.10 1.69 -2.48; Si 0.47 -2.92 1.42; O -2.43 1.36 -1.77; Si -3.17 0.12 -0.97; O -2.67 -1.34 -1.46; La -0.58 -2.08 -2.56; Si 1.48 0.91 -2.93; La 1.84 3.08 -0.11"}, "highest_top": {"distance_from_the_lowest_site_Å": 7.4, "film's_bonds_changed_since_then": {"broken": {"La–O": 2}, "made": {"La–O": 3}}, "neighbours_Å": "O 2.56, O 2.65, O 2.71, O 2.73, O 2.88, O 2.98, O 3.03, La 3.09, O 3.24", "guest's_Bader_charge_e": 0.84, "cell's_moment_μB": 0, "film's_strain_energy_eV": 2.37, "atoms_within_3.6_Å_of_the_guest_xyz": "O -2.41 -0.22 0.83; O 1.97 -0.24 -1.76; O 2.18 1.61 0.13; O -1.27 2.19 1.03; Si 2.08 1.33 -1.48; O -0.86 -2.35 1.43; O 0.62 2.09 -2.02; O -0.81 -2.58 -1.37; La 0.96 -2.94 -0.02; Si -2.68 1.39 0.99; Si -2.19 -1.56 1.79; O 2.44 -1.71 1.28"}, "hops": [{"top_eV": 2.13, "neighbours_at_the_top_Å": "O 2.56, O 2.60, O 2.65, O 2.71, O 2.77, O 2.82, Si 2.82, O 3.41", "next_site_eV": 1.38, "neighbours_there_Å": "O 2.49, O 2.62, O 2.73, O 2.79, O 2.88, O 2.90, La 3.13, O 3.23, O 3.42", "guest_moves_Å": 4.8, "film's_largest_move_Å": 1.7, "lesser_sites_passed": 4}, {"top_eV": 1.67, "neighbours_at_the_top_Å": "O 2.45, O 2.56, O 2.58, O 2.73, La 3.17, O 3.26, O 3.28, O 3.35", "next_site_eV": 1.22, "neighbours_there_Å": "O 2.45, O 2.65, O 2.65, O 2.79, O 2.93, La 3.09, O 3.14, O 3.14, O 3.28", "guest_moves_Å": 0.1, "film's_largest_move_Å": 1.8}, {"top_eV": 1.93, "neighbours_at_the_top_Å": "O 2.57, O 2.58, O 2.66, O 2.73, O 2.73, O 2.73, O 3.36, La 3.44", "next_site_eV": 1.53, "neighbours_there_Å": "O 2.56, O 2.72, O 2.75, O 2.76, O 2.78, O 2.91, O 2.95, O 2.98, La 3.21", "guest_moves_Å": 3.1, "film's_largest_move_Å": 0.8}, {"top_eV": 2.25, "neighbours_at_the_top_Å": "O 2.56, O 2.65, O 2.71, O 2.73, O 2.88, O 2.98, O 3.03, La 3.09, O 3.24", "next_site_eV": 0.36, "neighbours_there_Å": "O 2.66, O 2.69, O 2.70, O 2.83, O 2.93, O 2.96, O 2.97, O 3.00, O 3.30", "guest_moves_Å": 4.0, "film's_largest_move_Å": 0.8}, {"top_eV": 1.42, "neighbours_at_the_top_Å": "O 2.68, O 2.71, O 2.74, O 2.81, O 2.89, O 3.13, O 3.29, O 3.29", "next_site_eV": 0.78, "neighbours_there_Å": "O 2.60, O 2.80, O 2.82, O 2.87, O 2.89, O 2.97, O 3.32, O 3.36", "guest_moves_Å": 2.7, "film's_largest_move_Å": 2.8}], "film's_bonds_changed_at_the_end": {"broken": {"La–O": 5}, "made": {"La–O": 7}}, "lasting_change_in_the_film_eV": 1.99}}, "cell 2": {"search": "194 pulls and 11 bands met 56 sites and 13 converged saddles, in 7,170 force calls, of which the last 4,114 gained little or nothing.", "barrier_eV": {"r²SCAN": 1.98, "r²SCAN+rVV10": 2.01, "PBEsol": 1.78, "HSE06": 1.91, "DD-PBE0": 1.9}, "r²SCAN": {"lowest_site": {"film's_bonds_changed": {"broken": {"La–O": 2}, "made": {"La–O": 2}}, "neighbours_Å": "O 2.71, O 2.77, O 2.81, O 2.81, O 2.96, O 3.01, O 3.05, O 3.07, O 3.19, O 3.27", "guest's_Bader_charge_e": 0.85, "cell's_moment_μB": 0, "film's_strain_energy_eV": 0.92, "atoms_within_3.6_Å_of_the_guest_xyz": "O 0.23 -0.68 -2.62; O -2.29 0.33 -1.51; O 0.82 1.30 2.35; O 2.43 -1.38 0.33; O -0.49 -1.17 2.68; O -2.42 -1.79 0.12; O -1.40 2.33 1.38; O -0.54 2.19 -2.08; O 2.90 0.84 -1.04; Si 0.22 2.70 1.78; O 1.05 3.06 0.45; Si -2.11 1.90 -1.97; Si -3.21 -0.90 -0.96; Si 3.39 -0.68 -0.72; La 2.38 -0.43 2.65"}, "highest_top": {"distance_from_the_lowest_site_Å": 7.0, "film's_bonds_changed_since_then": {"broken": {"La–O": 2}, "made": {"La–O": 3}}, "neighbours_Å": "O 2.46, O 2.52, O 2.59, O 2.87, O 2.94, O 2.98, La 3.04, O 3.14, O 3.14", "guest's_Bader_charge_e": 0.84, "cell's_moment_μB": 0, "film's_strain_energy_eV": 1.73, "atoms_within_3.6_Å_of_the_guest_xyz": "O -1.75 -1.72 0.09; O 1.72 0.24 -1.82; O 2.11 1.39 0.57; O -2.16 1.77 -0.64; Si 2.80 0.49 -0.59; O -0.72 0.64 2.78; O 0.12 2.97 -0.16; La -2.76 0.40 1.21; O 0.11 -2.57 -1.81; O 0.25 -1.83 2.54; Si -1.36 -2.70 -1.14; O 3.08 -1.04 -0.17; Si 1.55 2.92 0.58; Si -1.53 3.11 0.03; Si -0.75 -0.86 3.39"}, "hops": [{"top_eV": 1.45, "top_is": "the highest point of a pull or a band, as no saddle converged", "neighbours_at_the_top_Å": "O 2.46, O 2.49, O 2.68, O 2.71, O 2.74, O 2.77, O 3.21", "next_site_eV": 1.18, "neighbours_there_Å": "O 2.54, O 2.56, O 2.58, O 2.64, O 2.69, O 2.78, O 2.88, La 3.17, O 3.20", "guest_moves_Å": 5.9, "film's_largest_move_Å": 1.1, "lesser_sites_passed": 4}, {"top_eV": 1.98, "neighbours_at_the_top_Å": "O 2.46, O 2.52, O 2.59, O 2.87, O 2.94, O 2.98, La 3.04, O 3.14, O 3.14", "next_site_eV": 1.67, "neighbours_there_Å": "O 2.62, O 2.62, O 2.67, O 2.79, O 2.81, O 2.82, O 3.13, O 3.25, La 3.28", "guest_moves_Å": 2.7, "film's_largest_move_Å": 1.2, "lesser_sites_passed": 2}, {"top_eV": 1.97, "neighbours_at_the_top_Å": "O 2.56, O 2.67, O 2.69, O 2.88, O 2.88, O 2.92, O 3.05", "next_site_eV": 1.62, "neighbours_there_Å": "O 2.58, O 2.65, O 2.70, O 2.80, O 2.86, O 3.15, La 3.18, O 3.23", "guest_moves_Å": 2.5, "film's_largest_move_Å": 1.7}], "film's_bonds_changed_at_the_end": {"broken": {"La–O": 12}, "made": {"La–O": 9, "Si–O": 1}}, "lasting_change_in_the_film_eV": -0.28}}}, "doubts": ["Some of these results are doubtful; see the notes after them."], "notes_on_the_results": {"doubts": ["In cell 1 the guest leaves the film damaged, so a lower way probably exists, which may be a collective one."]}, "run_times": ["further relaxations at one charge, in r²SCAN at the searches' cutoff, in our DFT code, 2 runs (111 atoms): 71 to 81 s each on one H100.", "a stretch of the search for hops, in r²SCAN at the searches' cutoff, in our DFT code, 3 runs (111 atoms): 401 to 842 s each on one H100.", "searches for saddles and their ends with a learned potential, and not DFT, 2 runs (111 atoms): 551 to 563 s each on one shared H100.", "saddles from proposed paths, in r²SCAN at the searches' cutoff, in our DFT code (111 atoms): 92 s on one H100.", "single points in r²SCAN, with the search for lower states, in our DFT code, 7 runs (110 to 111 atoms): 70 to 546 s each on 8 vCPUs (AMD EPYC 9755).", "single points in r²SCAN, then r²SCAN+rVV10, then PBEsol, with the search for lower states, in our DFT code, 6 runs (111 atoms): 94 to 200 s each on 8 vCPUs (AMD EPYC 9755).", "single points in HSE06, then DD-PBE0, with the search for lower states, in our DFT code, 6 runs (111 atoms): 16 to 26 s each on one H100.", "relaxations of the film with the guest taken out, in r²SCAN at the searches' cutoff, in our DFT code, 2 runs (110 atoms): 349 to 414 s each on 4 vCPUs (AMD EPYC 9755)."]}